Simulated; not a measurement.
{"formula": "Rb3NpPu3S8", "space_group": "R-3m", "property": "band gap", "method": {"name": "HSE06, without phonons or spin–orbit coupling", "program": "dft", "known_error": "We have no test on such magnets, and in our tests on four magnetic dioxides of actinides HSE06 missed the measured gap by 0.3 eV on average."}, "notes": ["The least direct gap is taken within one spin.", "HSE06 with spin–orbit coupling isn't set up here for magnets.", "Spin–orbit coupling, which is left out, splits a partly filled f shell, and may change this gap markedly.", "Coordinates of k are in the reciprocal axes of the conventional cell.", "The remaining notes are on the crystal's structure and ground state.", "A partly filled 5f shell has several states in r²SCAN, and a calculation can end in one that is up to 0.1 eV per atom above the lowest, with another gap and another ranking of the magnetic orders.", "The ground state's moments on neptunium and plutonium are the spins alone, without the orbital moments that spin–orbit coupling brings. The real moments on neptunium and plutonium, and their order, may be quite different, or they may vanish.", "r²SCAN puts the filled 5f levels of neptunium and plutonium too high and the empty ones too low, so the real gap may be much wider than r²SCAN's.", "The ground state's two gaps alone don't show whether spin–orbit coupling has inverted the bands.", "r²SCAN+rVV10 can choose the wrong magnetic order, or give one to a crystal that really has none."], "caution": "The crystal's structure or ground state is in some doubt; see the notes after the results.", "structure": {"cell": {"a": 8.229, "c": 22.963}, "sites": [["Rb", "9d", 0.5, 0, 0.5], ["Np", "3a", 0, 0, 0], ["Pu", "9e", 0.5, 0, 0], ["S", "6c", 0, 0, 0.269], ["S", "18h", 0.1617, 0.8383, 0.0627]], "relaxed_in": "r²SCAN+rVV10", "starting_structure": "a calculated one from the Alexandria database"}, "values": {"band_gap_eV": 1.83, "gap_type": "indirect", "valence_top_at": "Γ", "conduction_bottom_at": "zone-boundary point k = (0, 0.5, 1)", "least_direct_gap_eV": 2.03, "least_direct_gap_at": "zone-boundary point k = (0, 0, 1.5)", "band_gap_with_spin_orbit_eV": null}, "ground_state": {"method": "r²SCAN+rVV10", "program": "dft", "energy_above_hull_meV_per_atom": 0, "band_gap_eV": 0.4, "band_gap_with_spin_orbit_eV": 0.25, "magnetic_order": "ferromagnetic", "kind_of_order_is_decided_in_this_method": false}, "notes_on_the_results": {"notes": ["Both edges belong to the majority spin.", "The remaining notes are on the crystal's structure and ground state.", "The magnetic order is undecided, since the lowest states are too close to rank with confidence.", "A run with spin–orbit coupling can settle in several states, so it was started both afresh and from the saved density of a run without the coupling. The start from the density gives the values with the coupling, since it ended 45 meV per Np or Pu atom below the fresh start, which had no gap, or one under 0.05 eV. These starts can't rule out a still lower state. Each run that read the density was on the DFT code, and its time includes a repeat of the run that saved it."]}, "run_times": {"this_property": ["HSE06 single point with band energies, 2 runs (15 atoms, 16 k-points, bands at 2 k-points, spin-polarised): 4.9 to 5.8 min each on 16 vCPUs (Intel Xeon).", "PBEsol+U single point, 2 runs (15 atoms, 9 k-points, spin-polarised): 26 s to 2.1 min each on 4 vCPUs (Intel Xeon).", "PBEsol+U search for the lowest filling of the orbitals (15 atoms, 9 k-points, spin-polarised, light settings): 2.0 min on 4 vCPUs (Intel Xeon).", "Together these used 3.2 vCPU-hours."]}}